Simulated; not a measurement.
{"formula": "ZrAl3", "space_group": "Pmmn", "property": "orbital make-up of the electronic states", "method": {"name": "r²SCAN, with Löwdin's projections of the states", "program": "our DFT code", "known_error": "In our tests on 61 crystals, our DFT code and VASP agreed within 0.05 eV on a centre and 1 point on a share nine times in ten, but another choice of orbitals often changes a share by 10 to 60% of itself, and typically moves a centre by 0.1 eV, or by 0.3 for an early metal's d and 0.7 for a metal's p."}, "notes": ["Our DFT code projects the states on free atoms' orbitals, made orthogonal by Löwdin's method, and our own script averages over energy, so counts and shares are approximate.", "A shell's centre is the mean energy of the middle 80% of its filled states, over all its element's atoms, and its marks are the means around their 10% and 90% points. Its count includes its share of the bonds, so a formally empty shell has one too.", "Energies are from the Fermi level, and states are counted down to −17 eV. A shell may have gaps between its marks, so its centre is a mean and needn't be a level. Weight in a distant band can pull a mark far out, and the centre too.", "Densities of states are of both spins, and are converged to about 5%, except beside narrow peaks and in dips. Those at the Fermi level are averaged over about 0.1 eV, so beside a steep edge they take in its tail.", "The rest of the states lies in shells that aren't named, such as most elements' outer s, or in no orbital, as between the atoms. Most metals' empty p shells aren't projected on, so their neighbours' counts and shares take in part of that weight."], "values": {"filled_shells": {"Zr 4d": {"electrons_per_atom": 3.5, "centre_eV": -1.99, "lower_mark_eV": -5.2, "upper_mark_eV": -0.4}, "Al 3p": {"electrons_per_atom": 2.1, "centre_eV": -3.42, "lower_mark_eV": -7.5, "upper_mark_eV": -0.9}}, "states_at_the_fermi_level_per_eV_per_atom": 0.3, "mean_states_per_eV_per_atom_in_ranges_from_the_fermi_level": {"−1.5 to 0 eV": 0.52, "−0.3 to 0 eV": 0.36, "0 to 0.3 eV": 0.27, "0 to 1.5 eV": 0.32}, "shares_at_the_fermi_level_percent": {"Zr 4d": 58, "Al 3p": 33, "the rest": 9}, "states_at_the_fermi_level_per_eV_per_atom_of_its_element": {"Zr 4d": 0.7, "Al 3p": 0.13}}, "structure": {"origin_choice": 2, "cell": {"a": 5.621, "b": 13.893, "c": 5.332}, "sites": [["Zr", "2a", 0.25, 0.25, 0.0904], ["Zr", "4e", 0.25, 0.5909, 0.6467], ["Al", "2b", 0.25, 0.75, 0.9972], ["Al", "4e", 0.25, 0.0813, 0.3665], ["Al", "4f", 0.0155, 0.25, 0.5764], ["Al", "8g", 0.0023, 0.0826, 0.8583]], "relaxed_in": "r²SCAN", "starting_structure": "a calculated one from the Alexandria database"}, "ground_state": {"method": "r²SCAN", "program": "our DFT code", "energy_above_hull_meV_per_atom": 43, "magnetic_order": "none"}, "notes_on_the_results": {"notes": ["Within 1.5 eV of the Fermi level the density of states, per eV and atom and averaged over about 0.1 eV, is highest (0.77) at −1.40 eV. It stays above half of that from −2.83 to −0.58 eV, which reaches beyond those 1.5 eV. Within 1.5 eV of the Fermi level it is lowest (0.17) at +0.90 eV.", "The remaining notes are on the crystal's structure and ground state.", "The crystal lies 43 meV per atom above another structure of this formula, a measured one (COD 2100751) in space group I4/mmm."]}, "run_times": {"this_property": ["Our DFT code, r²SCAN single point with density of states (24 atoms, 147 k-points, 780-point k-mesh for the density of states): 55 s on 16 vCPUs (Intel Xeon)."]}}